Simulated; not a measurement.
{"formula": "LaZn2Al2", "space_group": "I4/mmm", "property": "orbital make-up of the electronic states", "method": {"name": "r²SCAN, with Löwdin's projections of the states", "program": "our DFT code", "known_error": "In our tests on 61 crystals, our DFT code and VASP agreed within 0.05 eV on a centre and 1 point on a share nine times in ten, but another choice of orbitals often changes a share by 10 to 60% of itself, and typically moves a centre by 0.1 eV, or by 0.3 for an early metal's d and 0.7 for a metal's p."}, "notes": ["Our DFT code projects the states on free atoms' orbitals, made orthogonal by Löwdin's method, and our own script averages over energy, so counts and shares are approximate.", "A shell's centre is the mean energy of the middle 80% of its filled states, over all its element's atoms, and its marks are the means around their 10% and 90% points. Its count includes its share of the bonds, so a formally empty shell has one too.", "In our tests against measurement (in arXiv:1505.05245 and arXiv:2007.11150), r²SCAN put the d states of Zn and Cd 1.6 to 3.2 eV too high.", "Energies are from the Fermi level, and states are counted down to −12 eV, or −17 for La 5d, Zn 3d and Al 3p. A shell may have gaps between its marks, so its centre is a mean and needn't be a level. Weight in a distant band can pull a mark far out, and the centre too.", "Densities of states are of both spins, and are converged to about 5%, except beside narrow peaks and in dips. Those at the Fermi level are averaged over about 0.1 eV, so beside a steep edge they take in its tail.", "The rest of the states lies in shells that aren't named, such as most elements' outer s, or in no orbital, as between the atoms. Most metals' empty p shells aren't projected on, so their neighbours' counts and shares take in part of that weight.", "The d shell of La is wide enough to take in part of the neighbours' states, so its weight in the filled states and at the Fermi level can be too high.", "The f shell of La is empty in the free atom, so its count is mixed in from other states, and its weight in the filled states and at the Fermi level depends much on the projection.", "The remaining notes are on the crystal's structure and ground state.", "A crystal with this formula and space group has been made, but this one began from another, predicted structure, and needn't have the same arrangement of atoms."], "structure": {"cell": {"a": 4.341, "c": 10.674}, "sites": [["La", "2a", 0, 0, 0], ["Zn", "4d", 0, 0.5, 0.25], ["Al", "4e", 0, 0, 0.3787]], "relaxed_in": "r²SCAN", "starting_structure": "a calculated one from the Alexandria database"}, "values": {"filled_shells": {"La 5d": {"electrons_per_atom": 2.5, "centre_eV": -2.05, "lower_mark_eV": -6.1, "upper_mark_eV": -0.4}, "La 4f": {"electrons_per_atom": 0.1, "centre_eV": -1.52, "lower_mark_eV": -4.5, "upper_mark_eV": -0.2}, "Zn 3d": {"electrons_per_atom": 9.9, "centre_eV": -7.52, "lower_mark_eV": -7.8, "upper_mark_eV": -7.3}, "Al 3p": {"electrons_per_atom": 2.7, "centre_eV": -2.55, "lower_mark_eV": -6.6, "upper_mark_eV": -0.7}}, "states_at_the_fermi_level_per_eV_per_atom": 0.29, "mean_states_per_eV_per_atom_in_ranges_from_the_fermi_level": {"−1.5 to 0 eV": 0.54, "−0.3 to 0 eV": 0.31, "0 to 0.3 eV": 0.26, "0 to 1.5 eV": 0.32}, "shares_at_the_fermi_level_percent": {"La 5d": 40, "Al 3p": 37, "La 4f": 5, "Zn 3d": 1, "the rest": 17}, "states_at_the_fermi_level_per_eV_per_atom_of_its_element": {"La 5d": 0.57, "La 4f": 0.071, "Zn 3d": 0.01, "Al 3p": 0.26}}, "ground_state": {"method": "r²SCAN", "program": "our DFT code", "energy_above_hull_meV_per_atom": 53, "magnetic_order": "none"}, "notes_on_the_results": {"notes": ["Within 1.5 eV of the Fermi level the density of states, per eV and atom and averaged over about 0.1 eV, is highest (0.77) at −1.25 eV. It stays above half of that from −1.73 to −0.53 eV, which reaches beyond those 1.5 eV. Within 1.5 eV of the Fermi level it is lowest (0.19) at +0.75 eV.", "The remaining notes are on the crystal's structure and ground state.", "The crystal lies 53 meV per atom above another structure of this formula, a measured one (COD 1523892) in space group I4/mmm too but with its atoms arranged differently."]}, "run_times": {"this_property": ["Our DFT code, r²SCAN single point with density of states (5 atoms, 9×9×9 k-mesh, 16×16×16 k-mesh for the density of states): 22 s on 4 vCPUs (AMD EPYC)."]}}